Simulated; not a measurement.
{"formula": "EuCdP2O7", "space_group": "P-1", "property": "band gap", "method": {"name": "HSE06, without phonons or spin–orbit coupling", "program": "our DFT code", "known_error": "In our tests on three rock-salt chalcogenides of divalent europium, HSE06's gap was 1 to 1.5 eV narrower than the measured one, and we have no test on its other compounds."}, "notes": ["With divalent europium this gap depends on the code: VASP's is usually about 0.3 eV narrower than our DFT code's.", "HSE06 with spin–orbit coupling isn't set up here for magnets.", "Coordinates of k are in the reciprocal axes of the conventional cell.", "The remaining notes are on the crystal's structure and ground state.", "r²SCAN can make the volume of a compound of divalent Eu 5% too small.", "r²SCAN can choose the wrong magnetic order in a metal."], "caution": "The crystal's structure or ground state is in some doubt; see the notes after the results.", "structure": {"cell": {"a": 6.816, "b": 6.714, "c": 6.806, "alpha": 66.01, "beta": 83.91, "gamma": 88.78}, "sites": [["Eu", "2i", 0.1284, 0.2947, 0.2366], ["Cd", "2i", 0.3507, 0.7278, 0.3978], ["P", "2i", 0.1407, 0.2275, 0.7341], ["P", "2i", 0.362, 0.8208, 0.8668], ["O", "2i", 0.0191, 0.8475, 0.365], ["O", "2i", 0.0636, 0.3517, 0.8652], ["O", "2i", 0.2394, 0.0175, 0.9007], ["O", "2i", 0.2508, 0.7582, 0.7181], ["O", "2i", 0.3054, 0.351, 0.5514], ["O", "2i", 0.3627, 0.6468, 0.0952], ["O", "2i", 0.4328, 0.0844, 0.2373]], "relaxed_in": "r²SCAN", "starting_structure": "a guess, made by putting other elements into another crystal's structure, and relaxing or resizing it with learned potentials"}, "values": {"band_gap_eV": 1.57, "gap_type": "direct", "valence_top_at": "Γ", "conduction_bottom_at": "Γ", "least_direct_gap_eV": 1.57, "band_gap_with_spin_orbit_eV": null}, "ground_state": {"method": "r²SCAN", "program": "our DFT code", "energy_above_hull_meV_per_atom": 1, "band_gap_eV": 0.0, "magnetic_order": "ferromagnetic", "kind_of_order_is_decided_in_this_method": false}, "notes_on_the_results": {"notes": ["Both edges belong to the majority spin.", "The valence bands are as high at the zone-boundary point k = (0.5, 0.5, 0.5), to within 0.01 eV.", "The structure was relaxed as a metal's, since r²SCAN leaves it no gap.", "The remaining notes are on the crystal's structure and ground state.", "Going by its formulas, the lowest mixture of competing phases holds more trivalent Eu than the crystal does. r²SCAN binds that ion too weakly, and so puts the crystal too low against that mixture.", "The magnetic order is undecided, since the lowest states are too close to rank with confidence.", "r²SCAN puts europium's filled 4f states too high, which often closes a gap, and then makes its magnetic order unreliable. In that functional the crystal's electrons nearly fill whole bands, so the real one may well be a semiconductor."]}, "run_times": {"this_property": ["Our DFT code, HSE06 single point with band energies (22 atoms, 60 k-points, bands at 6 k-points, spin-polarised): 86 s on 16 vCPUs (Intel Xeon)."]}}